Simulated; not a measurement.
{"material": "amorphous SiO₂/largely crystalline HfO₂ with an oxide layer of 50% Na and 50% Tc, at 10.9×10¹⁴ cations/cm²", "family": "thinner and thicker dipole layers between amorphous silica and largely crystalline hafnia", "design": {"dopant": "Na", "codopant": "Tc", "share": 50, "cations": 12}, "added_cations_1e14_per_cm2": {"Na": 5.44, "Tc": 5.44}, "method": "Learned potentials made this structure. NEP89 quenched the two films, and PET-MAD relaxed them, and then, with every mass set to 25 u, melted the middle of the stack at 5000 K, held it at 3200 K for 4.5 ps, cooled it to 1400 K in 9 ps and then to 100 K, and relaxed it. r²SCAN at 500 eV (PAW, Γ point, dipole correction) then relaxed it for up to 12 steps, towards 0.12 eV/Å. Atoms tagged 0 stayed where the potentials put them, and those tagged 2 moved as one body. The undoped stacks' and crystalline oxides' values were calculated beforehand in the DFT code, with the same PAW files. A threshold shift is the vacuum step of a blank, which is the same stack with a layer of HfO₂, less this stack's. In trials with Tc alone, at eight cations a cell, no chain of bonds joined the silica to the hafnia in 8 of 11 cells. The shift of such a cell is that of two separate faces with the oxide between them, and not of a bonded gate stack. The blank's layer has as many cations as this one. What HSE06 adds to the blank is taken from a blank with eight. No cell was tested for whether bonds still join the silica to the hafnia.", "check_against_measurements": "At this dose the method failed its check. With La, Al and Y, mean shifts from the blank were 0.37 V off, where predicting no shift gives 0.29, though the three came out in the measured order. From the stack with no layer, which wasn't the check's zero, they were 0.20 V off. The measured values were interpolated or scaled from other doses, and the other elements and quantities are unchecked at this one. No measured shift was compared for Na. No measured shift was compared for Tc.", "limits": "There is no silicon channel, gate metal or fixed charge, and the layer was put at the interface by hand. The potentials have no explicit long-range electrostatics. PET-MAD's energies favour large dipoles more than r²SCAN's do, so it probably exaggerates differences between layers. The slab's free faces can set its gap. The melt's height is fixed by an assumed volume for each oxide, which the added thickness mostly repeats.", "note": "This is one small glass. Its step scatters from glass to glass by 0.6 to 1.2 V, depending on the layer, so only the mean of many is a prediction. A state's shares are as the DFT code divides it among the atoms, and another division would give other shares.", "zero_of_the_shifts": "The blank only adds HfO₂ to HfO₂, which should shift nothing, yet its vacuum step lies 0.41 ± 0.05 V from that of the stack with no layer, for an unknown cause. So the zero of these shifts is unsure by about that much, and those from the blank were mostly more negative than the measured ones.", "r2SCAN": {"vacuum_step_hafnia_less_silica_eV": 0.415, "slab_gap_eV": 0.992, "highest_filled_state_shares": {"O": 0.94, "Si": 0.0, "Hf": 0.05, "Tc": 0.0, "Na": 0.01}, "lowest_empty_state_shares": {"O": 0.48, "Si": 0.0, "Hf": 0.01, "Tc": 0.5, "Na": 0.01}, "threshold_shift_V": -2.288, "largest_force_left_eV_per_angstrom": 1.764, "dopants": {"Na": {"effective_coordination_number": 4.3, "oxygen_bond_angstrom": 2.336, "share_of_its_oxygens_on_Si": 0.0, "share_of_its_oxygens_on_Hf": 0.36}, "Tc": {"effective_coordination_number": 4.03, "oxygen_bond_angstrom": 1.729, "share_of_its_oxygens_on_Si": 0.0, "share_of_its_oxygens_on_Hf": 0.28}}, "Si_O_Si_bridges": 48, "oxygens_on_one_Si": 0, "O_O_bonds": 0}, "structure_from_the_learned_potentials": {"cell_angstrom": [10.5, 10.5, 32.0], "elements": "O O O O Si O O Si O Si O Si O O O O O Si Si O O Si Si Si O Si O O O Si O O O Si Si O O O Si O Si O O Si O Si O O Si O O O O O Si O O O O O O Si O Si Si O O O Si O O Si O O Hf O O O O O Hf O Hf Hf O O O Hf Hf O Hf Hf O O Hf Hf O O O O O O O O O Hf O O Hf Hf O O O O O O O Hf O O O Hf Hf Hf O Hf Hf O O O Hf O O O Hf O O O Hf O Hf O Hf O Tc Na O Na O Na O Na O O O O O O O O O O Na Tc O Tc O O O O Tc O Na O O Tc O O Tc O", "tags": "111010101100111010101010011111110101000001110000000000011001110011110001112212122212112122222111111122121221212212112121112111222212211221112122111111111111111111111111111111111111", "positions_angstrom": [[2.368, 5.83, 11.499], [7.723, 8.396, 9.62], [9.847, 2.482, 12.03], [5.884, 2.443, 5.54], [0.719, 1.767, 11.544], [0.564, 1.267, 5.456], [7.215, 1.781, 12.023], [8.22, 1.629, 8.341], [8.662, 6.023, 9.504], [3.623, 5.352, 10.561], [4.979, 0.571, 7.306], [3.121, 4.092, 7.723], [6.524, 9.69, 11.683], [0.448, 9.392, 9.763], [0.871, 8.035, 12.002], [8.508, 2.124, 5.301], [9.084, 9.306, 11.721], [9.2, 8.319, 5.918], [1.402, 8.292, 9.026], [8.0, 7.351, 5.312], [5.758, 0.946, 9.883], [5.835, 0.018, 8.559], [7.696, 8.606, 11.228], [1.862, 1.843, 8.818], [3.276, 1.653, 5.672], [4.3, 7.818, 9.109], [8.472, 2.136, 9.833], [3.138, 4.939, 9.088], [10.142, 5.756, 11.681], [0.963, 6.583, 11.226], [8.002, 4.289, 11.423], [0.885, 6.867, 9.628], [7.012, 6.582, 7.589], [8.604, 5.769, 11.11], [3.934, 6.487, 6.21], [2.914, 8.525, 9.568], [9.583, 1.3, 7.537], [5.411, 6.386, 5.516], [4.66, 1.943, 6.49], [0.157, 7.94, 5.268], [6.974, 6.236, 5.988], [0.745, 0.217, 12.04], [3.209, 1.899, 9.767], [8.384, 2.698, 11.341], [1.915, 0.639, 7.726], [9.534, 1.0, 5.934], [1.792, 3.168, 7.855], [2.84, 7.321, 5.351], [8.152, 7.243, 8.549], [7.395, 0.229, 8.152], [2.162, 9.77, 5.465], [4.149, 7.168, 7.652], [7.429, 4.682, 5.669], [3.195, 5.057, 6.435], [1.643, 8.293, 5.848], [4.633, 1.419, 12.05], [4.614, 6.646, 10.249], [9.048, 9.944, 5.667], [7.467, 2.858, 7.582], [7.764, 7.039, 11.786], [4.177, 3.964, 11.263], [6.053, 0.78, 11.459], [4.41, 3.12, 7.58], [1.981, 0.748, 6.081], [3.566, 2.421, 11.273], [0.681, 1.799, 9.912], [5.362, 9.024, 8.946], [2.118, 2.446, 12.054], [7.337, 3.072, 5.974], [9.196, 7.953, 7.521], [1.437, 8.235, 7.445], [0.168, 9.376, 11.368], [5.297, 9.091, 20.896], [0.531, 8.567, 23.108], [2.235, 0.481, 26.304], [0.482, 6.879, 26.728], [3.895, 0.657, 22.915], [2.238, 9.727, 24.719], [7.456, 0.686, 22.914], [5.736, 9.735, 24.716], [9.234, 0.482, 26.302], [5.735, 7.208, 24.917], [9.158, 9.96, 22.565], [5.735, 0.484, 26.3], [0.542, 5.875, 22.874], [9.035, 3.247, 20.982], [5.735, 1.958, 24.91], [5.6, 10.103, 22.653], [7.486, 8.321, 25.2], [7.486, 4.439, 26.673], [5.734, 5.734, 26.304], [0.486, 3.067, 25.202], [3.986, 4.438, 26.676], [0.518, 3.393, 23.09], [7.836, 7.234, 21.32], [7.45, 2.074, 21.396], [5.495, 4.102, 18.101], [9.438, 5.978, 20.998], [8.217, 0.313, 20.598], [7.646, 5.781, 22.84], [0.485, 4.437, 26.673], [9.236, 7.203, 24.907], [5.09, 2.118, 16.417], [7.488, 6.881, 26.726], [7.41, 8.56, 22.904], [7.486, 3.071, 25.199], [2.235, 7.2, 24.913], [4.422, 6.247, 19.301], [3.984, 8.319, 25.203], [9.374, 4.564, 22.562], [7.485, 9.689, 26.674], [0.484, 9.686, 26.67], [7.346, 3.312, 23.028], [2.235, 1.95, 24.912], [2.383, 0.792, 20.92], [4.078, 8.577, 23.09], [3.983, 6.88, 26.732], [5.8, 4.893, 22.71], [9.236, 1.953, 24.912], [7.421, 5.613, 19.236], [4.082, 3.35, 23.01], [2.245, 4.69, 22.594], [3.984, 3.07, 25.201], [6.717, 9.921, 19.571], [0.184, 2.62, 15.295], [2.066, 10.097, 22.528], [2.234, 5.73, 26.305], [5.734, 4.486, 24.718], [3.984, 1.63, 26.728], [3.986, 9.688, 26.677], [3.762, 2.063, 21.354], [7.484, 1.632, 26.725], [9.232, 9.73, 24.716], [9.456, 8.526, 21.176], [3.953, 7.415, 21.441], [9.236, 4.48, 24.715], [0.485, 1.628, 26.731], [7.344, 8.153, 19.603], [0.602, 7.294, 21.446], [2.315, 6.143, 21.045], [9.235, 5.733, 26.299], [3.929, 2.39, 19.082], [0.486, 8.316, 25.199], [2.237, 4.479, 24.72], [8.88, 0.586, 16.836], [2.508, 4.784, 19.155], [2.635, 3.863, 15.526], [4.73, 3.716, 14.72], [4.573, 8.394, 15.46], [9.546, 4.623, 19.093], [2.565, 6.254, 17.218], [3.42, 10.006, 16.596], [5.43, 5.818, 14.666], [0.273, 0.55, 22.492], [0.919, 3.812, 17.756], [5.764, 3.888, 20.771], [0.064, 6.917, 16.19], [6.845, 1.98, 18.785], [8.033, 1.792, 16.01], [2.235, 1.45, 16.77], [7.71, 10.073, 17.674], [5.08, 0.092, 18.242], [0.505, 2.026, 20.789], [1.466, 2.925, 16.352], [9.938, 1.29, 17.967], [5.791, 5.183, 19.424], [6.131, 6.826, 17.156], [5.644, 1.131, 21.015], [5.858, 6.421, 21.241], [0.52, 6.871, 19.006], [5.848, 7.241, 15.536], [7.277, 7.915, 14.86], [9.493, 8.167, 14.574], [2.384, 3.506, 21.003], [9.752, 10.113, 15.725], [5.251, 1.853, 18.089], [1.665, 8.867, 17.365], [4.01, 5.903, 22.859], [1.196, 7.236, 17.443], [2.238, 8.609, 21.149]]}, "structure_after_r2SCAN": {"cell_angstrom": [10.5, 10.5, 32.0], "elements": "O O O O Si O O Si O Si O Si O O O O O Si Si O O Si Si Si O Si O O O Si O O O Si Si O O O Si O Si O O Si O Si O O Si O O O O O Si O O O O O O Si O Si Si O O O Si O O Si O O Hf O O O O O Hf O Hf Hf O O O Hf Hf O Hf Hf O O Hf Hf O O O O O O O O O Hf O O Hf Hf O O O O O O O Hf O O O Hf Hf Hf O Hf Hf O O O Hf O O O Hf O O O Hf O Hf O Hf O Tc Na O Na O Na O Na O O O O O O O O O O Na Tc O Tc O O O O Tc O Na O O Tc O O Tc O", "tags": "111010101100111010101010011111110101000001110000000000011001110011110001112212122212112122222111111122121221212212112121112111222212211221112122111111111111111111111111111111111111", "positions_angstrom": [[2.384, 5.842, 11.479], [7.703, 8.384, 9.608], [9.832, 2.44, 12.016], [5.884, 2.443, 5.54], [0.712, 1.763, 11.529], [0.564, 1.267, 5.456], [7.191, 1.768, 11.993], [8.22, 1.629, 8.341], [8.678, 6.017, 9.477], [3.633, 5.342, 10.553], [4.979, 0.571, 7.306], [3.121, 4.092, 7.723], [6.512, 9.671, 11.637], [0.47, 9.396, 9.713], [0.858, 8.042, 11.966], [8.508, 2.124, 5.301], [9.092, 9.338, 11.625], [9.2, 8.319, 5.918], [1.422, 8.281, 9.023], [8.0, 7.351, 5.312], [5.749, 0.944, 9.874], [5.835, 0.018, 8.559], [7.704, 8.597, 11.223], [1.862, 1.843, 8.818], [3.276, 1.653, 5.672], [4.315, 7.807, 9.113], [8.471, 2.128, 9.826], [3.132, 4.945, 9.077], [10.161, 5.732, 11.638], [0.97, 6.575, 11.212], [8.013, 4.275, 11.392], [0.898, 6.862, 9.61], [7.012, 6.582, 7.589], [8.62, 5.752, 11.09], [3.934, 6.487, 6.21], [2.929, 8.508, 9.576], [9.583, 1.3, 7.537], [5.411, 6.386, 5.516], [4.66, 1.943, 6.49], [0.157, 7.94, 5.268], [6.974, 6.236, 5.988], [0.781, 0.204, 11.985], [3.201, 1.895, 9.762], [8.37, 2.679, 11.344], [1.915, 0.639, 7.726], [9.534, 1.0, 5.934], [1.792, 3.168, 7.855], [2.84, 7.321, 5.351], [8.152, 7.243, 8.549], [7.395, 0.229, 8.152], [2.162, 9.77, 5.465], [4.149, 7.168, 7.652], [7.429, 4.682, 5.669], [3.195, 5.057, 6.435], [1.643, 8.293, 5.848], [4.596, 1.368, 12.021], [4.638, 6.625, 10.23], [9.048, 9.944, 5.667], [7.467, 2.858, 7.582], [7.791, 7.025, 11.748], [4.178, 3.946, 11.225], [6.035, 0.76, 11.458], [4.41, 3.12, 7.58], [1.981, 0.748, 6.081], [3.56, 2.413, 11.275], [0.674, 1.812, 9.897], [5.361, 9.02, 8.919], [2.108, 2.442, 12.044], [7.337, 3.072, 5.974], [9.196, 7.953, 7.521], [1.437, 8.235, 7.445], [0.171, 9.384, 11.31], [6.146, 9.139, 20.205], [1.327, 8.607, 22.421], [3.039, 0.507, 25.627], [1.287, 6.906, 26.052], [4.74, 0.706, 22.246], [3.042, 9.754, 24.043], [8.329, 0.68, 22.252], [6.54, 9.761, 24.04], [10.038, 0.508, 25.625], [6.54, 7.234, 24.24], [10.01, 9.938, 21.948], [6.539, 0.511, 25.624], [1.294, 5.92, 22.143], [9.796, 3.256, 20.293], [6.539, 1.984, 24.234], [6.422, 10.14, 21.991], [8.29, 8.348, 24.523], [8.29, 4.466, 25.997], [6.539, 5.76, 25.628], [1.291, 3.093, 24.525], [4.79, 4.465, 26.0], [1.31, 3.439, 22.38], [8.633, 7.277, 20.678], [8.293, 2.008, 20.76], [5.337, 4.482, 17.523], [10.184, 6.0, 20.226], [8.891, 0.286, 19.778], [8.426, 5.804, 22.146], [1.289, 4.463, 25.997], [10.04, 7.229, 24.231], [5.237, 2.291, 15.712], [8.292, 6.908, 26.05], [8.199, 8.584, 22.247], [8.29, 3.098, 24.523], [3.039, 7.226, 24.237], [5.186, 6.772, 18.646], [4.788, 8.346, 24.527], [10.158, 4.6, 21.862], [8.29, 9.716, 25.998], [1.288, 9.713, 25.994], [8.088, 3.328, 22.318], [3.039, 1.976, 24.236], [3.168, 0.858, 20.305], [4.915, 8.637, 22.402], [4.787, 6.906, 26.055], [6.568, 4.904, 22.036], [10.04, 1.98, 24.236], [7.761, 5.559, 18.053], [4.883, 3.407, 22.345], [3.03, 4.75, 21.922], [4.789, 3.097, 24.525], [7.503, 9.777, 18.782], [0.061, 3.707, 14.597], [2.882, 10.151, 21.882], [3.039, 5.757, 25.629], [6.539, 4.512, 24.042], [4.789, 1.656, 26.051], [4.791, 9.715, 26.0], [4.568, 2.127, 20.704], [8.288, 1.658, 26.049], [10.037, 9.757, 24.04], [10.234, 8.559, 20.511], [4.734, 7.487, 20.76], [10.04, 4.506, 24.039], [1.289, 1.655, 26.055], [8.214, 8.053, 18.856], [1.395, 7.352, 20.738], [3.102, 6.202, 20.359], [10.039, 5.759, 25.623], [4.56, 2.256, 18.446], [1.29, 8.343, 24.522], [3.042, 4.505, 24.044], [9.343, 0.961, 15.963], [3.133, 4.898, 18.488], [2.671, 4.642, 14.552], [4.787, 4.836, 15.255], [5.11, 9.439, 14.399], [9.929, 4.515, 18.386], [3.416, 6.534, 16.577], [3.582, 10.959, 15.152], [5.736, 6.678, 14.331], [1.057, 0.584, 21.835], [1.364, 4.425, 17.026], [6.305, 4.029, 20.004], [0.886, 7.234, 15.639], [7.322, 2.482, 17.716], [8.166, 1.715, 14.95], [2.189, 2.132, 15.558], [8.525, 10.225, 16.92], [5.913, 0.146, 17.386], [1.344, 2.164, 20.28], [1.535, 3.717, 15.439], [10.103, 2.127, 16.989], [6.229, 5.362, 18.731], [6.371, 8.22, 16.579], [6.462, 1.29, 20.318], [6.67, 6.404, 20.474], [1.465, 7.421, 18.398], [6.238, 8.231, 14.893], [7.778, 8.613, 14.188], [10.057, 8.474, 14.361], [3.215, 3.584, 20.322], [10.509, 10.646, 14.992], [5.782, 1.874, 17.294], [2.601, 9.22, 16.533], [4.82, 5.965, 22.158], [2.095, 7.614, 16.794], [3.05, 8.676, 20.505]]}, "run_times": ["melt and quench of 2 cells with the learned potential PET-MAD, 64 runs (180 atoms): 3,535 to 6,091 s each on 4 vCPUs (AMD EPYC).", "r²SCAN relaxation, 128 runs (180 atoms): 208 to 1,401 s each on 16 vCPUs (AMD EPYC, Intel Xeon).", "HSE06 single point (180 atoms): 2,008 s on 16 vCPUs (AMD EPYC)."]}